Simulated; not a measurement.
{"formula": "SrIr2Sn2", "space_group": "I4/mmm", "property": "band gap", "method": {"name": "HSE06, without phonons or spin–orbit coupling", "program": "dft", "known_error": "In our tests HSE06 closed several narrow gaps, of up to 0.3 eV, and an optical one of 0.75 eV. A zero can also be false where the real crystal has a lower symmetry."}, "structure": {"cell": {"a": 4.519, "c": 10.933}, "sites": [["Sr", "2a", 0, 0, 0], ["Ir", "4e", 0, 0, 0.3871], ["Sn", "4d", 0, 0.5, 0.25]], "relaxed_in": "r²SCAN", "starting_structure": "a calculated one from the Open Quantum Materials Database"}, "values": {"band_gap_eV": 0.0, "band_gap_with_spin_orbit_eV": null}, "ground_state": {"method": "r²SCAN", "program": "dft", "energy_above_hull_meV_per_atom": 62, "band_gap_eV": 0.0, "band_gap_with_spin_orbit_eV": 0.0, "magnetic_order": "none"}, "notes_on_the_results": {"notes": ["HSE06 with spin–orbit coupling wasn't run, since so plain a metal would have no gap with it either.", "The remaining notes are on the crystal's structure and ground state.", "The crystal lies 62 meV per atom above another structure of this formula, one from OQMD in space group P4/nmm."]}, "run_times": {"this_property": ["HSE06 single point with band energies (5 atoms, 147 k-points, bands at 6 k-points): 13 s on 16 vCPUs (AMD EPYC)."]}}